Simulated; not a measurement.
{"formula": "Cs2BiPuO6", "space_group": "Fm-3m", "property": "Bader charges", "method": {"name": "r²SCAN+U (U = 1 eV on Pu), with Bader's analysis of the density", "program": "our DFT code", "known_error": "In our tests on over 100 crystals, our DFT code's and VASP's mean charges of an element differed by 0.01 e in the median, and by about 0.3 e at most, in perchlorates, where our DFT code's match a calculation with all the electrons."}, "notes": ["A Bader charge is not an oxidation state: in a salt it's usually smaller, and in an alloy it also counts how the atoms share the space.", "Our own script averages the atoms' charges, and gives any maximum of the density on a bond between two like atoms of a non-metal or metalloid to those atoms.", "The values leave out spin–orbit coupling.", "The remaining notes are on the crystal's structure and ground state.", "With spin–orbit coupling a gap in r²SCAN+U is usually too narrow, so it needn't be nearer the real one than the gap without.", "r²SCAN+U can choose the wrong magnetic order, or give one to a crystal that really has none."], "caution": "The crystal's structure or ground state is in some doubt; see the notes after the results.", "values": {"mean_charges_e": {"Cs": 0.85, "Bi": 2.01, "Pu": 2.72, "O": -1.07}, "mean_basin_volumes_Å3": {"Cs": 28.4, "Bi": 17.7, "Pu": 13.1, "O": 14.0}}, "structure": {"cell": {"a": 8.824}, "sites": [["Cs", "8c", 0.25, 0.25, 0.25], ["Bi", "4a", 0, 0, 0], ["Pu", "4b", 0.5, 0.5, 0.5], ["O", "24e", 0.2701, 0, 0]], "relaxed_in": "r²SCAN+U (U = 1 eV on Pu)", "starting_structure": "a calculated one from the Alexandria database"}, "ground_state": {"method": "r²SCAN+U", "program": "our DFT code", "energy_above_hull_meV_per_atom": 62, "magnetic_order": "antiferromagnetic"}, "notes_on_the_results": {"notes": ["The remaining notes are on the crystal's structure and ground state.", "The ground state's moments on plutonium are the spins alone, without the orbital moments that spin–orbit coupling brings. The real moments on plutonium, and their order, may be quite different, or they may vanish."]}, "run_times": {"this_property": ["Our DFT code, r²SCAN+U single point with Bader charges (20 atoms, 108 k-points, spin-polarised): 27 s on 16 vCPUs (Intel Xeon)."]}}